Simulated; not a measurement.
{"formula": "SiAsS", "space_group": "P-1", "property": "lattice thermal conductivity", "of": {"temperature_K": 600}, "method": {"name": "the phonons' Boltzmann equation with three-phonon, four-phonon and isotope scattering, and wave-like tunnelling between branches, on forces from r²SCAN+rVV10", "program": "The DFT code, phono3py 4.13 and FourPhonon 1.3, with our own scripts for the force constants", "known_error": "In our test of r²SCAN+rVV10 near 300 K on 14 crystals of layers or chains, and none of molecules, it was typically a factor of 1.4 from the measured value, and mostly too high."}, "notes": ["The crystal is taken as perfectly ordered, and any mixing of its elements on one kind of site, as in a solid solution, would usually lower the conductivity, and greatly if their masses differ widely.", "The conductivity is a mean over directions, for the perfect lattice as it is at 0 K, whether or not that survives to this temperature.", "The force constants were fitted to the forces in 244 randomly displaced supercells, with Born charges found by perturbation theory with r²SCAN.", "Across weak bonds the value is the least sure: in three layered crystals, other random supercells moved it by 11 to 24%, and the ratio of the best direction to the worst by up to 37%.", "The strongest bonds set the cubic forces' share, which says little of a loosely held atom.", "The carriers' medians are weighted by the heat that each mode carries, and that of the free path needn't be the product of the other two. These medians follow whichever modes still carry the heat, so more scattering can raise them.", "The carriers' speed along a direction is only its part that way, and the figures that name no direction are of the mean.", "Branches are counted from the lowest at each wavevector.", "The phonons' mesh has 1,815 wavevectors, and a listed mode's share of the heat is that of all its equivalent wavevectors together. The modes nearest Γ also stand for the longer waves that the mesh misses, so their shares, and those of the lowest frequencies, depend on the mesh. The four-phonon rates are sampled at random, so the lifetime and share of a mode that is scattered mostly that way can be far off.", "Tunnelling between branches is in the conductivity, and is left out of the shares of the heat and of the medians.", "The grains' walls are taken to scatter every phonon. The values by axis within one grain have the bulk crystal's tunnelling.", "Wavevectors q are in the reciprocal axes of the conventional cell.", "The remaining notes are on the crystal's structure and ground state.", "The gap in r²SCAN+rVV10 is typically 20 to 30% too narrow, by our tests."], "values": {"conductivity_W_per_m_K": 4.3, "conductivity_by_axis_W_per_m_K": {"a": 3.3, "b": 8.8, "c": 2.0}, "principal_conductivities_W_per_m_K": [0.69, 3.3, 8.8], "isotopically_pure_conductivity_W_per_m_K": 4.3, "conductivity_in_100_nm_grains_W_per_m_K": 3.0, "conductivity_by_axis_within_one_100_nm_grain_W_per_m_K": {"a": 2.5, "b": 5.9, "c": 1.4}, "frequency_below_which_heat_is_carried_in_100_nm_grains_cm-1": {"50%": 65, "90%": 181}, "percent_of_heat_by_the_lowest_three_branches_in_100_nm_grains": 70, "lattice_thermal_diffusivity_mm2_per_s": 2.5, "isochoric_heat_capacity_MJ_per_m3_K": 1.71, "heat_carriers": {"median_free_path_nm": 27, "median_speed_km_per_s": 3.0, "median_lifetime_ps": 8.3, "percent_of_heat_capacity_that_carries_half_the_heat": 1.3}, "heat_carriers_along_the_best_direction": {"median_speed_km_per_s": 3.5, "median_lifetime_ps": 8.3, "percent_of_heat_capacity_that_carries_half_the_heat": 0.69}, "heat_carriers_along_the_worst_direction": {"median_speed_km_per_s": 1.2, "median_lifetime_ps": 9.5, "percent_of_heat_capacity_that_carries_half_the_heat": 0.53}, "frequency_below_which_heat_is_carried_cm-1": {"50%": 52, "90%": 154}, "percent_of_heat_by_frequency_cm-1": {"0 to 25": 11, "25 to 50": 36, "50 to 75": 24, "75 to 100": 9, "100 to 125": 6, "125 to 150": 4, "150 to 175": 2, "175 to 200": 3, "200 to 225": 0, "225 to 250": 0, "over 250": 5}, "percent_of_heat_by_branch": {"1": 16, "2": 21, "3": 41, "4": 9, "5": 1, "6": 3, "7 to 18": 10}, "modes_that_carry_the_most_heat": [{"branch": 3, "at": "q = (0, 1/11, 0)", "equivalent_wavevectors": 2, "frequency_cm-1": 32, "speed_km_per_s": 6.3, "lifetime_ps": 61, "percent_of_heat": 3.7}, {"branch": 3, "at": "q = (0, 1/11, 1/11)", "equivalent_wavevectors": 2, "frequency_cm-1": 34, "speed_km_per_s": 6.2, "lifetime_ps": 49, "percent_of_heat": 3.0}, {"branch": 3, "at": "q = (0, 1/11, −1/11)", "equivalent_wavevectors": 2, "frequency_cm-1": 32, "speed_km_per_s": 6.1, "lifetime_ps": 39, "percent_of_heat": 1.6}, {"branch": 2, "at": "q = (1/15, 0, 0)", "equivalent_wavevectors": 2, "frequency_cm-1": 17, "speed_km_per_s": 3.3, "lifetime_ps": 75, "percent_of_heat": 1.2}, {"branch": 3, "at": "q = (0, 1/11, 2/11)", "equivalent_wavevectors": 2, "frequency_cm-1": 35, "speed_km_per_s": 6.0, "lifetime_ps": 27, "percent_of_heat": 1.1}, {"branch": 3, "at": "q = (1/15, 1/11, 1/11)", "equivalent_wavevectors": 2, "frequency_cm-1": 39, "speed_km_per_s": 5.6, "lifetime_ps": 25, "percent_of_heat": 1.1}, {"branch": 3, "at": "q = (1/15, −1/11, 0)", "equivalent_wavevectors": 2, "frequency_cm-1": 39, "speed_km_per_s": 5.5, "lifetime_ps": 26, "percent_of_heat": 1.1}, {"branch": 3, "at": "q = (1/15, 1/11, 0)", "equivalent_wavevectors": 2, "frequency_cm-1": 38, "speed_km_per_s": 5.5, "lifetime_ps": 26, "percent_of_heat": 1.0}], "heat_capacity_weighted_anharmonic_linewidth_percent_of_frequency": 2.3, "cubic_forces_at_classical_thermal_displacements_percent_of_harmonic": 21, "four_phonon_percent_of_heat_carrying_phonons_scattering": 19, "tunnelling_percent_of_conductivity": 2}, "structure": {"cell": {"a": 4.395, "b": 5.847, "c": 6.075, "alpha": 66.33, "beta": 78.28, "gamma": 89.91}, "sites": [["Si", "2i", 0.0006, 0.2602, 0.4987], ["As", "2i", 0.4016, 0.0789, 0.3075], ["S", "2i", 0.1311, 0.3933, 0.7529]], "relaxed_in": "r²SCAN+rVV10", "starting_structure": "a calculated one from the Alexandria database"}, "ground_state": {"method": "r²SCAN+rVV10", "program": "dft", "energy_above_hull_meV_per_atom": 67, "magnetic_order": "none"}, "notes_on_the_results": {"notes": ["The direction of the lowest principal value lies 3° from the normal to a and b.", "The conductivity would be 32% higher without four-phonon scattering, and 7% lower in the relaxation-time approximation.", "Our own correction for the longest sound waves, which phono3py's mesh samples poorly, gives 9% of the conductivity.", "Tunnelling isn't calculated again for the mean values without four-phonon scattering, with one isotope of each element and in grains, but is held at 0.10 W/(m K).", "By the fitted force constants, the lowest optical mode at Γ is 115 cm⁻¹, with 74% of its kinetic energy on As and 20% on Si; and the lowest mode of the waves that double the cell, at q = (0, 0, 1/2), is 18 cm⁻¹, moving the atoms mostly along b, with 56% of its kinetic energy on As, 23% on S and 21% on Si. Under 40 cm⁻¹ the fit can be off by tens of cm⁻¹, and can hide a weak instability.", "A separate calculation of its harmonic spectrum, by frozen waves, found no imaginary mode at its own wavevectors."]}, "run_times": {"this_property": ["Drawing of randomly displaced supercells: 1 s on 4 vCPUs (Intel Xeon).", "r²SCAN+rVV10 single point, 102 runs: from 7 s (30 atoms, 9 k-points) to 21 s (30 atoms, 32 k-points) on 16 vCPUs (AMD EPYC), summing to 17 min.", "r²SCAN+rVV10 single point, 146 runs: from 11 s (18 atoms, 18 k-points) to 24 s (24 atoms, 12 k-points) on 4 vCPUs (AMD EPYC), summing to 42 min.", "r²SCAN DFPT permittivity and Born charges with their ground state (6 atoms, 112 k-points, further k-points of its own for the field's response): 28 s on 16 vCPUs (AMD EPYC).", "phono3py and FourPhonon, phonon Boltzmann transport with three-phonon scattering and randomly sampled four-phonon processes, after a fit of force constants to given forces (6 atoms, 1,815 three-phonon q-points): 7.0 min on 16 vCPUs (Intel Xeon).", "Together these used 9.3 vCPU-hours."]}}